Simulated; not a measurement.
{"formula": "C12H12CdO6", "space_group": "C222_1", "property": "orbital make-up of the electronic states", "method": {"name": "r²SCAN+rVV10, with Löwdin's projections of the states", "program": "our DFT code", "known_error": "In our tests on 61 crystals, our DFT code and VASP agreed within 0.05 eV on a centre and 1 point on a share nine times in ten, but another choice of orbitals often changes a share by 10 to 60% of itself, and typically moves a centre by 0.1 eV, or by 0.3 for an early metal's d and 0.7 for a metal's p."}, "notes": ["Our DFT code projects the states on free atoms' orbitals, made orthogonal by Löwdin's method, and our own script averages over energy, so counts and shares are approximate.", "A shell's centre is the mean energy of the middle 80% of its filled states, over all its element's atoms, and its marks are the means around their 10% and 90% points. Its count includes its share of the bonds, so a formally empty shell has one too.", "What a shell has below the lowest energy that is counted, as in the 2s bands of N, O and F, is left out, so its count can be short.", "In our tests against measurement (in arXiv:1505.05245 and arXiv:2007.11150), r²SCAN put the d states of Zn and Cd 1.6 to 3.2 eV too high.", "Energies are from the valence-band top, and states are counted down to −12 eV, or −17 for Cd 4d. A shell may have gaps between its marks, so its centre is a mean and needn't be a level. Weight in a distant band can pull a mark far out, and the centre too.", "The shares of the highest filled and the lowest empty state are means over any states that are degenerate with them. Those within 0.3 eV can differ, since a flatter band nearby can outweigh that state.", "The rest of the states lies in shells that aren't named, such as most elements' outer s, or in no orbital, as between the atoms. Most metals' empty p shells aren't projected on, so their neighbours' counts and shares take in part of that weight.", "The remaining notes are on the crystal's structure and ground state.", "The gap in r²SCAN+rVV10 is typically 20 to 30% too narrow, by our tests."], "structure": {"cell": {"a": 5.301, "b": 11.944, "c": 18.609}, "sites": [["Cd", "4a", 0.0508, 0, 0], ["H", "4b", 0, 0.5374, 0.25], ["H", "4b", 0, 0.951, 0.25], ["H", "8c", 0.0661, 0.2276, 0.1241], ["H", "8c", 0.0055, 0.4299, 0.5696], ["H", "8c", 0.1406, 0.3141, 0.5462], ["H", "8c", 0.1751, 0.4549, 0.3406], ["H", "8c", 0.2115, 0.1379, 0.3294], ["C", "4b", 0, 0.628, 0.25], ["C", "4b", 0, 0.8599, 0.25], ["C", "8c", 0.0377, 0.3174, 0.1242], ["C", "8c", 0.1649, 0.3147, 0.7945], ["C", "8c", 0.1684, 0.1974, 0.7948], ["C", "8c", 0.1528, 0.3644, 0.339], ["C", "8c", 0.2245, 0.3803, 0.0826], ["O", "8c", 0.1259, 0.173, 0.5418], ["O", "8c", 0.1667, 0.3948, 0.5562], ["O", "8c", 0.2416, 0.4867, 0.0877]], "relaxed_in": "r²SCAN+rVV10", "starting_structure": "a measured one from the Crystallography Open Database"}, "values": {"filled_shells": {"Cd 4d": {"electrons_per_atom": 10.0, "centre_eV": -6.62, "lower_mark_eV": -7.4, "upper_mark_eV": -4.6}, "H 1s": {"electrons_per_atom": 0.6, "centre_eV": -6.13, "lower_mark_eV": -9.6, "upper_mark_eV": -3.1}, "C 2p": {"electrons_per_atom": 2.7, "centre_eV": -4.79, "lower_mark_eV": -9.4, "upper_mark_eV": -1.0}, "O 2p": {"electrons_per_atom": 4.9, "centre_eV": -3.74, "lower_mark_eV": -7.9, "upper_mark_eV": -1.2}}, "shares_within_0.3_eV_of_the_valence_band_top_percent": {"C 2p": 90, "O 2p": 9, "the rest": 1}, "shares_within_0.3_eV_of_the_conduction_band_bottom_percent": {"C 2p": 84, "O 2p": 12, "H 1s": 1, "the rest": 4}, "shares_of_the_highest_filled_state_percent": {"C 2p": 92, "O 2p": 8, "the rest": 1}, "shares_of_the_lowest_empty_state_percent": {"C 2p": 82, "O 2p": 12, "H 1s": 1, "the rest": 5}}, "ground_state": {"method": "r²SCAN+rVV10", "program": "our DFT code", "energy_above_hull_meV_per_atom": 153, "magnetic_order": "none"}, "notes_on_the_results": {"notes": ["The remaining notes are on the crystal's structure and ground state.", "Its volume ends 6% smaller than in the measured structure from which it began. The calculation leaves out thermal and zero-point expansion."]}, "run_times": {"this_property": ["Our DFT code, r²SCAN+rVV10 single point with density of states (62 atoms, 75 k-points, 432-point k-mesh for the density of states): 3.1 min on 16 vCPUs (AMD EPYC)."]}}